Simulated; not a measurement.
{"material": "amorphous Si₇₄Ba₂₆ oxide", "nominal_atomic_percent": {"Ba": 9.49, "O": 63.5, "Si": 27.01}, "how_its_cells_were_made": "The learned potential PET-MAD-S 1.6 cooled 6 melts of about 100 atoms (starting temperature 3900 to 4400 K) at 85 to 96 K/ps, with its pressure corrected to DFT's, to 45% of their starting temperature, and then to 300 K in a few ps. VASP, in r²SCAN+rVV10 without spin, then relaxed each glass's atoms and volume at 0 K. Springs kept the hot anions from pairing. So fast a quench leaves more disorder than a real glass has, and the composition may really crystallise or unmix.", "cell": "Number 4 of 6. One cell's values scatter about the glass's.", "atoms_in_the_cell": {"Ba": 10, "O": 64, "Si": 27}, "structure": {"method": "A learned potential's quench, last relaxed in r²SCAN+rVV10 by our DFT code.", "cubic_cell_side_angstrom": 11.731, "positions_angstrom": {"Ba": [[8.59, 1.8, 4.85], [4.61, 7.22, 5.98], [7.97, 4.37, 8.04], [4.56, 0.31, 6.82], [7.34, 9.06, 8.14], [6.37, 3.23, 11.4], [1.37, 1.81, 3.64], [10.93, 8.87, 9.46], [10.74, 5.2, 3.46], [11.14, 11.72, 7.0]], "O": [[3.66, 5.98, 8.26], [8.33, 11.09, 0.38], [1.87, 7.36, 7.17], [4.39, 6.3, 3.22], [4.49, 7.76, 0.97], [8.09, 8.6, 1.26], [10.04, 4.25, 0.99], [9.3, 8.53, 4.35], [10.42, 9.7, 1.42], [8.34, 4.42, 10.61], [9.85, 6.94, 8.01], [8.93, 11.01, 5.55], [5.55, 4.09, 9.22], [9.24, 11.01, 8.57], [10.58, 4.65, 6.81], [6.98, 8.06, 5.62], [11.66, 2.24, 0.5], [1.23, 5.4, 0.18], [11.65, 9.21, 6.88], [0.83, 10.83, 9.04], [2.86, 2.06, 5.76], [5.12, 8.76, 10.34], [10.9, 10.58, 3.87], [11.51, 6.84, 5.73], [8.16, 1.12, 10.11], [6.28, 4.88, 4.75], [0.37, 2.7, 7.98], [4.44, 3.54, 3.52], [2.42, 11.04, 4.33], [5.92, 2.33, 5.52], [10.57, 2.47, 2.89], [8.58, 8.58, 10.37], [1.58, 0.3, 11.3], [0.23, 0.02, 1.74], [9.05, 1.84, 0.7], [6.76, 6.99, 11.55], [1.71, 8.47, 4.93], [1.14, 9.43, 2.56], [4.08, 4.41, 5.91], [3.6, 4.68, 1.3], [3.41, 10.73, 9.84], [1.31, 4.36, 2.65], [9.0, 6.24, 5.59], [8.41, 4.02, 3.43], [1.34, 4.22, 6.03], [4.5, 9.35, 7.81], [6.18, 6.45, 8.24], [6.21, 4.8, 2.1], [4.62, 6.14, 10.57], [10.61, 0.16, 11.11], [2.7, 8.2, 9.5], [9.36, 6.55, 0.15], [2.89, 3.49, 8.0], [11.18, 2.39, 5.54], [8.71, 1.77, 7.57], [2.21, 6.82, 2.0], [7.72, 6.62, 3.43], [8.47, 10.61, 2.96], [6.7, 0.02, 8.13], [2.38, 1.24, 9.03], [1.21, 6.05, 9.36], [10.89, 4.93, 10.35], [1.47, 3.51, 10.19], [3.57, 8.8, 3.24]], "Si": [[8.8, 10.01, 1.49], [0.77, 4.95, 10.46], [4.64, 4.82, 2.54], [11.55, 10.32, 2.41], [2.38, 6.88, 8.62], [9.34, 10.17, 4.3], [5.21, 3.63, 4.99], [8.16, 7.44, 4.79], [0.77, 8.09, 6.19], [2.0, 11.55, 9.78], [7.24, 5.07, 3.42], [9.04, 0.6, 11.35], [10.31, 2.68, 1.36], [2.21, 9.57, 3.82], [0.17, 0.67, 0.24], [3.65, 7.48, 2.32], [5.24, 7.44, 11.3], [5.09, 5.61, 9.06], [2.79, 3.52, 6.38], [10.27, 6.29, 6.65], [2.04, 5.24, 1.56], [8.19, 0.53, 8.48], [8.22, 7.71, 11.63], [9.6, 5.04, 11.35], [11.7, 3.47, 6.57], [1.77, 2.71, 8.83], [3.94, 9.28, 9.3]]}}, "density": {"method": "The volume that VASP's r²SCAN+rVV10 gave after the learned potential's quench.", "known_error": "It was 4% from the measured density (root mean square) in 45 oxide glasses and dense films.", "g_per_cm3": 3.25}, "thermal_conductivity": {"method": "Calculated by the harmonic theory of Allen and Feldman, in r²SCAN+rVV10 without spin, by our plane-wave PAW DFT code. That relaxed the cell's atoms again at its volume, to 0.003 eV/Å, and found its force constants by perturbation theory, at 500 eV and Γ. They were interpolated to 4×4×4 wavevectors, with the long-ranged forces of the Born charges. A mode's diffusivity sums its couplings to the others by the heat flux, and we gave that sum's delta function a Gaussian's standard deviation of 1.3 meV, which is four spacings of the lower half of the modes. The modes have Bose–Einstein statistics, and the structure is frozen at every temperature. Anharmonicity, the long free paths of sound waves, any electrons' heat and a film's interfaces are left out.", "known_error": "It usually reads low, and it failed its check on films. For about 55 bulk oxide glasses at room temperature, it gave a median 0.8 of the measured value, and 0.65 to 1.1 for eight in ten. About a quarter of those were measured as diffusivities, which we multiplied by our own heat capacities. For 19 oxide and nitride films the median was 0.8 too, but that range was 0.5 to 1.6, and it predicted the changes between one laboratory's films no better than assuming none. In–Zn and In–Ga–Zn oxides read 0.45 to 0.75, and no oxide of Hf or Zr could be checked. Other temperatures are nearly unchecked, and the cold values can be much lower still, as Si₃N₄'s was at 100 K.", "cautions": ["Some of these results are doubtful; see the notes after them."], "at_300_k_w_per_m_k": 0.597, "along_x_y_and_z_at_300_k_w_per_m_k": [0.58, 0.627, 0.586], "by_temperature_w_per_m_k": {"100 K": 0.33, "150 K": 0.431, "200 K": 0.503, "250 K": 0.556, "300 K": 0.597, "400 K": 0.656, "500 K": 0.694, "600 K": 0.719}, "notes_on_the_results": {"cautions": ["In this cell, some interpolated modes away from Γ are imaginary, and are left out."]}}, "dielectric_response": {"method": "Perturbation theory in r²SCAN+rVV10 by our DFT code, on a shifted 2×2×2 mesh, with the ions' part from the harmonic modes at Γ. One soft mode can dominate that part in a cell.", "known_error": "These weren't themselves checked against measurements. In 356 oxide cells both constants were a median 2% above those of a method in VASP, whose static constant erred by about 25% against measured oxides. That one was 1.6 to 1.8 times too high for five of nine films with much La or Zr, and only 0.4 to 0.6 of the four highest measured constants, those of Nb₂O₅, SrTa₂O₆, LaLuO₃ and a bismuth borate.", "electronic_dielectric_constant": 2.45, "static_dielectric_constant": 7.63, "mean_born_charges_e": {"Ba": 2.56, "O": -1.71, "Si": 3.1}}, "run_times": ["r²SCAN+rVV10 relaxation, perturbation theory with a field and Allen–Feldman sums in our DFT code (101 atoms): 491 s on 16 vCPUs (AMD EPYC)."]}